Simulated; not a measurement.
{"formula": "DyRh3B2", "space_group": "P6/mmm", "property": "electric field gradients and quadrupole couplings", "method": {"name": "r²SCAN", "program": "our DFT code", "known_error": "In our tests on 74 crystals, 83 quadrupole couplings of various elements lay typically 10% from the measured ones, and within 25% four times in five, though small ones can be far off."}, "notes": ["The gradients are for atoms at rest. Vzz is the tensor's principal value of largest size. A coupling is the size of eQVzz/h, for the isotope's tabulated quadrupole moment Q (Stone, IAEA, INDC(NDS)-0833, 2021).", "In our tests on five metals of lanthanides with 4f in the core, each relaxed in both codes, our DFT code's and VASP's gradients at atoms other than the lanthanide and Pt differed by up to a quarter, and small ones and their asymmetries by more.", "Any hyperfine field from the 4f moments of Dy is left out.", "The remaining notes are on the crystal's structure and ground state.", "Dy is calculated as trivalent, with its 4f electrons held in the core, so their moment and levels are left out. Its PAW file is pslibrary's, regenerated with an added f projector that was set by agreement with VASP."], "caution": "Some of these results are doubtful; see the notes after them.", "values": {"sites": {"Dy": {"Vzz_1e21_V_per_m2": null}, "Rh": {"Vzz_1e21_V_per_m2": 6.62, "asymmetry": 0.75}, "B": {"Vzz_1e21_V_per_m2": -0.42, "asymmetry": 0.0, "Vzz_axis": "along c", "isotope": "11B", "quadrupole_coupling_size_MHz": 0.412, "highest_NQR_line_MHz": 0.206}}}, "structure": {"cell": {"a": 5.385, "c": 3.112}, "sites": [["Dy", "1a", 0, 0, 0], ["Rh", "3g", 0.5, 0, 0.5], ["B", "2c", "1/3", "2/3", 0]], "relaxed_in": "r²SCAN", "starting_structure": "a calculated one from the Materials Project"}, "ground_state": {"method": "r²SCAN", "program": "our DFT code", "energy_above_hull_meV_per_atom": 0, "magnetic_order_without_4f_moments": "none"}, "notes_on_the_results": {"notes": ["In 10²¹ V/m², Vzz comes out as +20.6 (asymmetry 0.00) at Dy. That isn't given as a value, since the 4f electrons are frozen as a round shell, which leaves out their own gradient.", "By Löwdin's projections, B's p orbital along the axis of Vzz holds 0.86 electrons, and the two across it 0.83 each on average. These counts move charge from anions to cations, so they compare only between sites with like neighbours, and to about 0.03 electron. In our tests an imbalance of under 0.2 electron followed the gradient poorly.", "At Rh, a coarser mesh of k-points may change the gradient by up to a quarter, or by 0.04 × 10²¹ V/m² where it is small."]}, "run_times": {"this_property": ["Our DFT code, r²SCAN single point with electric field gradients, 2 runs (6 atoms): 17 s (2,880 k-points) and 29 s (5,850 k-points) on 4 vCPUs (AMD EPYC).", "Our DFT code, r²SCAN single point (6 atoms, 1,296 k-points): 13 s on 4 vCPUs (AMD EPYC).", "Together these used 3.9 vCPU-minutes."]}}